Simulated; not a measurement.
{"formula": "CaAl2", "space_group": "Fd-3m", "property": "a calculation that gave no result", "of": "the formation energy and the cohesive energy", "method": {"name": "the RPA on formation and cohesion, starting from the crystal as relaxed in r²SCAN", "program": "VASP 6.6.1", "in_general": "Exact exchange plus correlation in the random-phase approximation (RPA), on r²SCAN's orbitals, for the relaxed crystal, its elements and most free atoms, without vibrations. It takes metals and magnets. In our tests it missed 41 measured formation enthalpies by 0.05 eV per atom on average, and r²SCAN by 0.07. Twelve light insulators' cohesive energies were 0.1 to 0.4 eV per atom below the measurements in Goldzak et al. (2022). VASP gives the exchange and correlation energies. In a second check, our DFT code repeats them for the crystal and most elements, but no free atom. Our own scripts combine and extrapolate runs with several cutoffs, k-meshes, boxes and frozen cores."}, "notes": ["Its times may leave out other runs that it had begun."], "structure": {"origin_choice": 2, "cell": {"a": 7.983}, "sites": [["Ca", "8a", 0.125, 0.125, 0.125], ["Al", "16d", 0.5, 0.5, 0.5]], "relaxed_in": "r²SCAN", "starting_structure": "a measured one from the Crystallography Open Database"}, "notes_on_the_results": {"notes": ["r²SCAN's electrons, on which the RPA rests, did not reach self-consistency."]}, "run_times": {"this_calculation": ["Choice of k-meshes: 2 s on 4 vCPUs (AMD EPYC).", "VASP, r²SCAN ground state (6 atoms, 12×12×12 k-mesh): 42 s on 16 vCPUs (AMD EPYC).", "VASP, RPA@r²SCAN total energy with its ground state (6 atoms, 3×3×3 k-mesh, 400 eV cutoff, all bands, 267 eV response cutoff): 17 min on 32 vCPUs (AMD EPYC).", "VASP, r²SCAN ground state, with its SCF unconverged (6 atoms, 3×3×3 k-mesh): 1.9 min on 16 vCPUs (Intel Xeon).", "Together these used 9.6 vCPU-hours."]}}